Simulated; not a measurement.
{"formula": "InSn4Bi", "space_group": "C2/m", "property": "Bader charges", "method": {"name": "r²SCAN, with Bader's analysis of the density", "program": "our DFT code", "known_error": "In our tests on over 100 crystals, our DFT code's and VASP's mean charges of an element differed by 0.01 e in the median, and by about 0.3 e at most, in perchlorates, where our DFT code's match a calculation with all the electrons."}, "notes": ["Sites are numbered by element in the order of the structure's list, and are given only where an element's atoms differ by 0.05 e or more.", "A Bader charge is not an oxidation state: in a salt it's usually smaller, and in an alloy it also counts how the atoms share the space.", "Our own script averages the atoms' charges, and gives any maximum of the density on a bond between two like atoms of a non-metal or metalloid to those atoms.", "Electrons between the atoms, as in an electride, count as an atom's unless the density has a maximum there.", "The values leave out spin–orbit coupling.", "The remaining notes are on the crystal's structure and ground state.", "r²SCAN puts grey tin, the reference for Sn, about 0.1 eV per atom too far below white tin, the metal (against the real difference in Mehl et al., arXiv:2010.07168). So a metal's formation energy can be about 0.1 eV too high for each Sn atom, as our fit to measured intermetallics also finds, with a wide scatter. That changes its energy above the hull only where elemental Sn is a competing phase."], "caution": "The crystal's structure or ground state is in some doubt; see the notes after the results.", "structure": {"cell": {"a": 9.311, "b": 14.98, "c": 5.389, "beta": 112.99}, "sites": [["In", "4i", 0.1013, 0, 0.3111], ["Sn", "4g", 0, 0.202, 0], ["Sn", "4i", 0.3415, 0, 0.0324], ["Sn", "8j", 0.2203, 0.1718, 0.6852], ["Bi", "4h", 0, 0.3664, 0.5]], "relaxed_in": "r²SCAN", "starting_structure": "a calculated one from the Alexandria database"}, "values": {"mean_charges_e": {"In": 0.15, "Sn": -0.02, "Bi": -0.09}, "charges_of_unlike_sites_e": {"Sn1": -0.02, "Sn2": -0.06, "Sn3": 0.01}, "mean_basin_volumes_Å3": {"In": 26.6, "Sn": 28.5, "Bi": 32.2}}, "ground_state": {"method": "r²SCAN", "program": "our DFT code", "energy_above_hull_meV_per_atom": 204, "magnetic_order": "none"}, "notes_on_the_results": {"notes": ["The remaining notes are on the crystal's structure and ground state.", "Started from a learned potential's guess instead, DFT relaxes the crystal into another form, with space group C2/m and 28.92 Å³ per atom, which is 41 meV per atom lower, and which the energy above the hull doesn't count."]}, "run_times": {"this_property": ["Our DFT code, r²SCAN single point with Bader charges (12 atoms, 288 k-points): 23 s on 16 vCPUs (AMD EPYC)."]}}